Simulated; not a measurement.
{"formula": "Y3IrAl3SnGe", "space_group": "P-6", "property": "optical response and colour of a metal", "method": {"name": "r²SCAN", "program": "dft", "known_error": "In our tests on 21 metals, its reflectance near 633 nm missed the measured one by 4 percentage points in the median, but by 19 to 28 in copper, TiN and AuAl₂, and in an earlier test by 38 in VN."}, "notes": ["The spectrum is that of independent particles, without local fields or spin–orbit coupling. The free electrons' damping isn't calculated, but taken as 0.1 eV. The transitions between bands are smeared by 0.1 eV, and their lifetimes, which would smooth peaks and dips, are left out.", "A reflectance is a flat surface's at normal incidence, and the colour is that of its mirror reflection in daylight. They and ε are means over polarisations. The film is free-standing and has that mean ε, and the sunlight is AM1.5G. The sphere is far smaller than the wavelength, and a value for a range is a mean over photon energy.", "The lowest plasmon is taken as the first energy at which ε₁ rises through zero with an ε₂ under 2, or under 5 if that zero is sharp. The strongest peak of energy loss can lie far higher. Over 8 eV ε₁ often grazes zero, so the plasmon can be many eV wide, and another zero could have counted. Its energy hasn't been tested against measurement."], "structure": {"cell": {"a": 7.104, "c": 4.27}, "sites": [["Y", "3j", 0.4113, 0.0106, 0], ["Ir", "1a", 0, 0, 0], ["Al", "3k", 0.2246, 0.2198, 0.5], ["Sn", "1d", "1/3", "2/3", 0.5], ["Ge", "1f", "2/3", "1/3", 0.5]], "relaxed_in": "r²SCAN", "starting_structure": "a calculated one from the Open Quantum Materials Database"}, "values": {"unscreened_plasma_energy_of_free_electrons_eV": 2.88, "least_unscreened_plasma_energy_over_polarisations_eV": 2.72, "polarisation_of_plasmon_and_onset": "along c", "lowest_plasmon_eV": 15.13, "interband_onset_eV": null, "reflectance_percent": {"450 nm": 49, "550 nm": 50, "633 nm": 49, "650 nm": 50}, "permittivity_at_633_nm": {"ε1": 11, "ε2": 19}, "interband_ε2": {"0.5 eV": 13, "0.75 eV": 6.0, "1 eV": 9.1, "1.25 eV": 14, "1.5 eV": 17, "2 eV": 18, "3 eV": 17, "5 eV": 8.9}, "colour_CIELAB": {"L*": 75, "a*": 0, "b*": 0, "C*": 0}, "sunlight_absorbed_by_an_opaque_piece_percent": 53, "daylight_through_a_10_nm_film_percent": 21, "width_of_hyperbolic_range_eV": 0.0, "absorption_of_a_small_sphere_in_water_um2_per_um3": {"400 to 700 nm": 9.8, "700 to 1350 nm": 3.1}, "mean_interband_ε2_from_800_to_2500_nm": 11}, "ground_state": {"method": "r²SCAN", "program": "dft", "energy_above_hull_meV_per_atom": 33, "magnetic_order": "none"}, "notes_on_the_results": {"notes": ["The free electrons' plasma energy is 2.88 eV (2.7 across c and 3.2 along c). The plasmon is given for light polarised along c, where the crystal conducts best. That polarisation's ε₁ first rises through zero at 0.68 eV, but with an ε₂ of 5.9 that is too damped to count as a plasmon. The lowest zero that is sharp, or has little loss, is the plasmon at 15.13 eV.", "Up to 8 eV, the mean ε₂ of the transitions between bands has local peaks of 22 at 2.6 eV and 21 at 3.5 eV. For light polarised along c, the ε₂ of the transitions between bands is already over 1 at 0.3 eV, the lowest energy that is looked at, so no onset is given. A clear window, in which it stays under 1 just above the plasmon, is looked for only where the plasmon lies under 5 eV.", "At 633 nm, depending on the polarisation, it reflects 47% across c and 53% along c, a contrast of 6 points.", "Between 0.5 and 5 eV, a small sphere of it in water absorbs with its most prominent peak at 0.65 eV, where its cross-section for each volume is 7.2 μm² per μm³ and ε is −1.9 + 6.2i for the polarisation that absorbs most. By 5 eV that cross-section has risen further, to 60. The sphere's plasmon needs ε₁ near −3.5 and a small ε₂.", "From 3.55 eV to 3.66 eV, ε₁ is negative for one polarisation and positive for another, and that is the widest of several such stretches. But to count as hyperbolic it has to be larger in size than ε₂ in both, and no such range is 0.05 eV wide. Within that stretch it comes nearest at 3.58 eV, where ε is 1.6 + 19i across c and −1.6 + 22i along c."]}, "run_times": {"this_property": ["r²SCAN single point with independent-particle optics (9 atoms, 360 k-points, 120 bands, k·p interpolation between the k-points): 2.6 min on 4 vCPUs (Intel Xeon)."]}}